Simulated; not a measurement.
{"formula": "CaBiGaB2O7", "space_group": "Cmm2", "property": "second-order optical susceptibility", "method": {"name": "r²SCAN perturbation theory to third order, for the electrons at low frequency with the ions held", "program": "The DFT code, with our own scripts for the figures over directions", "known_error": "In our tests on 17 crystals with gaps over 1.5 eV in r²SCAN, a main entry was typically 15% from the one measured with infrared light and at worst 3 times it, in NaNO₂, and small entries were far rougher."}, "notes": ["The response has local fields but no excitons, and keeps r²SCAN's own gap, which is about 4.2 eV on its k-mesh, though a mesh can miss the band edges.", "d is half of χ⁽²⁾, in Voigt's notation with x, y and z along a, b and c. Symmetry, and Kleinman's at low frequency, gives the entries that aren't listed, and all change sign in the inverted crystal.", "A powder's d is Kurtz and Perry's root mean square over orientations, which ignores phase matching. The largest d is a size, without its sign.", "Miller's ratio is the powder's d over the cube of the mean linear susceptibility.", "Where a cation has a lone pair, as Pb, Bi and Sn can, r²SCAN can greatly overstate the polar distortion, as it did in PbTiO₃ and Sn₂P₂S₆.", "The tests that give the known error had no compound of Bi.", "The values leave out spin–orbit coupling.", "The remaining notes are on the crystal's structure and ground state.", "With spin–orbit coupling a gap in r²SCAN is usually too narrow, so it needn't be nearer the real one than the gap without."], "values": {"powder_d_pm_per_V": 1.2, "largest_d_with_pump_and_harmonic_polarised_alike_pm_per_V": 2.11, "light_polarised_for_that_d": "at θ = 56° from z and φ = 0° from x", "d_pm_per_V": {"d31": 1.9, "d33": -0.5, "d32": -0.36}, "refractive_indices_for_light_polarised": {"along a": 2.007, "along b": 1.928, "along c": 1.995}, "miller_ratio_pm_per_V": 0.049}, "structure": {"cell": {"a": 10.483, "b": 10.482, "c": 4.794}, "sites": [["Ca", "4e", 0, 0.1622, 0], ["Bi", "4d", 0.3326, 0, 0.0084], ["Ga", "4c", 0.25, 0.25, 0.5054], ["B", "4d", 0.1311, 0, 0.4488], ["B", "4e", 0, 0.3646, 0.5611], ["O", "2a", 0, 0, 0.3476], ["O", "2b", 0, 0.5, 0.6568], ["O", "4d", 0.1448, 0, 0.7445], ["O", "4e", 0, 0.3501, 0.2695], ["O", "8f", 0.1146, 0.3068, 0.7131], ["O", "8f", 0.1923, 0.1141, 0.2986]], "relaxed_in": "r²SCAN", "starting_structure": "a calculated one from the Materials Project"}, "ground_state": {"method": "r²SCAN", "program": "dft", "energy_above_hull_meV_per_atom": 2, "magnetic_order": "none"}, "notes_on_the_results": {"notes": ["The remaining notes are on the crystal's structure and ground state.", "Without spin–orbit coupling, a wide gap in r²SCAN of an oxide of Bi is typically within about 10% of the measured edge of absorption."]}, "run_times": {"this_property": ["r²SCAN DFPT Raman tensors and χ⁽²⁾ with their ground state (24 atoms, 36 k-points, further k-points of its own for the field's response): 97 s on 16 vCPUs (AMD EPYC)."]}}